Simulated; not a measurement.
{"formula": "Y2Ni4ZnP3", "space_group": "P-4m2", "property": "relaxed structure and formation energy", "method": {"name": "r²SCAN", "program": "dft", "known_error": "On compounds other than oxides and halides in our tests, it missed measured formation enthalpies by 0.06 eV per atom and volumes by 1.6% on average. Its competing phases and elements may have used any of our builds. Put on one zero, their energies agreed within 0.13 meV per atom in nine of ten, but about one magnetic run in fifty ended in another state."}, "notes": ["A learned potential took the relaxation's first steps, and DFT finished it. No distortion of lower symmetry was looked for, except any that an order of spins or orbitals brings, so the crystal may be unstable against one.", "The hull is built from a list of measured and predicted phases of these elements, in the same method. Most of those were relaxed by a learned potential and then loosely by DFT, which in a few left the potential's cell as it was.", "In our tests the cohesive energies of 22 transition metals missed by 0.4 eV per atom on average, and a compound carries its elements' errors in proportion.", "The states at the Fermi level are averaged over about 0.1 eV.", "A label such as Ni1 counts that element's sites, in the structure's order.", "Our list of phases has no other structure of this formula, so none was compared."], "values": {"formation_energy_eV_per_atom": -0.981, "energy_above_hull_meV_per_atom": 41, "cohesive_energy_eV_per_atom": 4.83, "band_gap_eV": 0.0, "states_at_fermi_level_per_eV_per_atom": 0.43, "unenhanced_sommerfeld_coefficient_mJ_per_K2_per_mol_of_atoms": 1.0, "density_g_per_cm3": 6.64, "volume_Å3_per_atom": 14.27, "magnetic_order": "none", "dimensions_of_bonding": 3, "is_polar": false, "nearest_neighbours_Å": {"Ni–P": 2.21, "Ni–Zn": 2.32, "Y–P": 2.95}, "neighbours": {"Y": "6 P (4 at 2.95 and 2 at 3.10 Å), 8 Ni (4 at 2.97 and 4 at 3.02 Å) and 2 Zn at 3.10 Å [YP₆ trigonal prism; 1 more P at 3.55 Å]", "Ni1 and Ni2": "4 P at 2.31 Å, 4 Ni at 2.75 Å and 4 Y at 3.02 Å [NiP₄ tetrahedron, angles 107 to 115°]", "Ni3": "3 P (1 at 2.21 and 2 at 2.32 Å), 2 Zn at 2.32 Å and 4 Y at 2.97 Å", "Zn": "4 Ni at 2.32 Å, 4 P at 2.75 Å and 4 Y at 3.10 Å", "P1": "4 Ni at 2.32 Å, 4 Zn at 2.75 Å and 4 Y at 3.10 Å [distorted PNi₄Zn₄Y₄ cuboctahedron]", "P2": "5 Ni (1 at 2.21 and 4 at 2.31 Å) and 4 Y at 2.95 Å"}, "shortest_distances_of_other_pairs_Å": {"Y–Y": 3.89, "Zn–Zn": 3.89}, "lowest_mixture_of_other_formulas": [{"formula": "Y6Ni20P13", "space_group": "P-6", "share_of_atoms": 0.557, "formation_energy_eV_per_atom": -0.968, "structure_is_from": "the Materials Project"}, {"formula": "NiZn", "space_group": "P4/mmm", "share_of_atoms": 0.2, "formation_energy_eV_per_atom": -0.254, "structure_is_from": "the Materials Project"}, {"formula": "YP", "space_group": "Fm-3m", "share_of_atoms": 0.2, "formation_energy_eV_per_atom": -1.872, "structure_is_from": "the Materials Project"}, {"formula": "YNiP", "space_group": "P6_3/mmc", "share_of_atoms": 0.043, "formation_energy_eV_per_atom": -1.334, "structure_is_from": "the Materials Project"}], "energy_above_that_mixture_meV_per_atom": 41}, "structure": {"cell": {"a": 3.886, "c": 9.448}, "sites": [["Y", "2g", 0, 0.5, 0.2447], ["Ni", "1a", 0, 0, 0], ["Ni", "1b", 0.5, 0.5, 0], ["Ni", "2g", 0, 0.5, 0.6348], ["Zn", "1c", 0.5, 0.5, 0.5], ["P", "1d", 0, 0, 0.5], ["P", "2g", 0, 0.5, 0.8686]], "relaxed_in": "r²SCAN", "before_relaxation": {"source": "a calculated one from the Alexandria database", "space_group": "P-4m2", "cell": {"a": 3.897, "c": 9.597}, "sites": [["Y", "2g", 0, 0.5, 0.2434], ["Ni", "1a", 0, 0, 0], ["Ni", "1b", 0.5, 0.5, 0], ["Ni", "2g", 0, 0.5, 0.6373], ["Zn", "1c", 0.5, 0.5, 0.5], ["P", "1d", 0, 0, 0.5], ["P", "2g", 0, 0.5, 0.8683]]}}, "notes_on_the_results": {"notes": ["Through its 6 P, Y shares faces with 2 Y, edges with 2 Y, 9 Ni and 2 Zn, and corners with 8 Y (Y–P–Y 127 to 137°), 10 Ni and 4 Zn. Through their 4 P, Ni1 and Ni2 each share edges with 4 Y and 4 Ni, and corners with 8 Y and 8 Ni (Ni–P–Ni 115 to 123°). Through its 3 P, Ni3 shares edges with 5 Y and 2 Zn, and corners with 2 Y, 10 Ni (Ni–P–Ni 107 to 123°) and 4 Zn. Through its 4 P, Zn shares edges with 4 Y, 4 Ni and 4 Zn, and corners with 8 Y, 8 Ni and 4 Zn (Zn–P–Zn 180°).", "The formation energy is relative to hcp Y (ferromagnetic in r²SCAN, unlike the real metal; the moments lower that metal by about 40 meV per Y atom), ferromagnetic fcc Ni, hcp Zn and black P (measured enthalpies usually start from red P or else from white P, which lies higher).", "No lower state came from starting with parallel or opposed spins."]}, "run_times": {"relaxation_and_ground_state": ["The learned potential PET-OMat, first guess at the structure, which DFT may not use (10 atoms): 10 s on 4 vCPUs (AMD EPYC).", "r²SCAN single point, 7 runs (10 atoms): from 10 s (256 k-points, light settings) to 23 s (600 k-points) on 4 vCPUs (AMD EPYC), summing to 2.1 min.", "r²SCAN single point, 3 runs (20 atoms, 128 k-points, spin-polarised, light settings): 21 to 28 s each on 16 vCPUs, summing to 72 s.", "r²SCAN relaxation (10 atoms, 256 k-points, 5 steps): 24 s on 4 vCPUs (AMD EPYC).", "r²SCAN single point with band energies (10 atoms, 294 k-points, bands at 160 k-points): 10 s on 16 vCPUs (AMD EPYC).", "Together these used 33 vCPU-minutes."]}}